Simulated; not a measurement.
{"formula": "Ca2GeO4", "space_group": "Fddd", "property": "Bader charges", "method": {"name": "r²SCAN, with Bader's analysis of the density", "program": "our DFT code", "known_error": "In our tests on over 100 crystals, our DFT code's and VASP's mean charges of an element differed by 0.01 e in the median, and by about 0.3 e at most, in perchlorates, where our DFT code's match a calculation with all the electrons."}, "notes": ["A Bader charge is not an oxidation state: in a salt it's usually smaller, and in an alloy it also counts how the atoms share the space.", "Our own script averages the atoms' charges, and gives any maximum of the density on a bond between two like atoms of a non-metal or metalloid to those atoms.", "The remaining notes are on the crystal's structure and ground state.", "The gap in r²SCAN is typically 20 to 30% too narrow, by our tests."], "values": {"mean_charges_e": {"Ca": 1.61, "Ge": 2.39, "O": -1.4}, "mean_basin_volumes_Å3": {"Ca": 12.5, "Ge": 8.1, "O": 16.1}}, "structure": {"origin_choice": 2, "cell": {"a": 6.308, "b": 10.105, "c": 12.242}, "sites": [["Ca", "16f", 0.125, 0.4371, 0.125], ["Ge", "8a", 0.125, 0.125, 0.125], ["O", "32h", 0.0371, 0.2629, 0.447]], "relaxed_in": "r²SCAN", "starting_structure": "a calculated one from the Alexandria database"}, "ground_state": {"method": "r²SCAN", "program": "our DFT code", "energy_above_hull_meV_per_atom": 26, "magnetic_order": "none"}, "notes_on_the_results": {"notes": ["The remaining notes are on the crystal's structure and ground state.", "The crystal lies 26 meV per atom above another structure of this formula, a measured one (COD 2104154) in space group Pnma."]}, "run_times": {"this_property": ["Our DFT code, r²SCAN single point with Bader charges (14 atoms, 180 k-points): 17 s on 4 vCPUs (AMD EPYC)."]}}